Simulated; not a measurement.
{"formula": "Ca3Au2Ge3", "space_group": "Cmcm", "property": "Mössbauer parameters", "of": {"nucleus": "197Au"}, "method": {"name": "r²SCAN", "program": "dft", "known_error": "Those of linear gold(I) were 11 to 38% too small, and those of square-planar gold(III) up to 1.9 mm/s off, most of all where the measured one is near zero."}, "notes": ["Spin–orbit coupling is left out, which can move the gradients at and beside Au. In our tests it moved some heavy elements' by next to nothing, and Bi's in Bi₂Se₃ by over half.", "The line was fitted to shifts from −1.47 to +2.45 mm/s, so one outside that range may be further off."], "structure": {"cell": {"a": 4.447, "b": 10.701, "c": 14.859}, "sites": [["Ca", "4c", 0, 0.1225, 0.25], ["Ca", "8f", 0, 0.3978, 0.1097], ["Au", "8f", 0, 0.3107, 0.6041], ["Ge", "4c", 0, 0.8297, 0.25], ["Ge", "8f", 0, 0.1061, 0.0357]], "relaxed_in": "r²SCAN", "starting_structure": "a calculated one from the Alexandria database"}, "values": {"sites": {"Au": {"isomer_shift_mm_per_s": null, "quadrupole_splitting_mm_per_s": 3.18, "Vzz_1e21_V_per_m2": 29.6, "asymmetry": 0.26, "Vzz_axis": "at 89° to its shortest bond (to Ge)"}}}, "ground_state": {"method": "r²SCAN", "program": "dft", "energy_above_hull_meV_per_atom": 30, "magnetic_order": "none"}, "notes_on_the_results": {"notes": ["The parameters are for atoms at rest. Velocities are for the γ ray of 77.3 keV. The splitting has the sign of eQVzz, for the ground level's tabulated quadrupole moment Q of +547 mb (Stone, IAEA, INDC(NDS)-0833, 2021).", "At Au the isomer shift comes out as +3.83 mm/s.", "By Löwdin's projections in the DFT code, Au's d orbitals hold 9.58 electrons, and dxy + dx²−y² − (dxz + dyz)/2 − dz² is −0.04, with z along the axis of Vzz. These counts move charge from anions to cations, so they compare only between sites with like neighbours, and to about 0.03 electron. A positive imbalance makes Vzz more positive, but uneven p orbitals, which aren't counted, often outweigh it.", "The isomer shift is against a source in Pt, from the density at the nucleus by a straight line that is fitted to the measured shifts of 12 sites. It misses those by nearly a fifth of their range, so the shift isn't given as a value."]}, "run_times": {"this_property": ["r²SCAN single point with electric field gradients (16 atoms, 648 k-points): 3.3 min on 4 vCPUs (Intel Xeon).", "r²SCAN single point with electric field gradients on a coarser k-mesh as a check (16 atoms, 288 k-points): 2.0 min on 4 vCPUs (Intel Xeon).", "r²SCAN single point (16 atoms, 288 k-points): 13 s on 16 vCPUs (AMD EPYC).", "Together these used 24 vCPU-minutes."]}}